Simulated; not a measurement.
{"material": "amorphous Ge₈Te₇₈Se₁₄", "nominal_atomic_percent": {"Ge": 8.0, "Se": 14.0, "Te": 78.0}, "how_its_cells_were_made": "A learned potential (a NEP) cooled 6 melts of about 100 atoms (starting temperature 1200 K) at 0.7 to 2.1 K/ps, under 0.3 GPa, and another, PET-MAD, annealed them. VASP, in r²SCAN+rVV10 without spin, then relaxed each glass's atoms and volume at 0 K. The melts were cooled under a load, which was chosen to bring six trial glasses near their measured densities. So fast a quench leaves more disorder than a real glass has, and the composition may really crystallise or unmix.", "cell": "Number 1 of 6. One cell's values scatter about the glass's.", "atoms_in_the_cell": {"Ge": 8, "Se": 14, "Te": 78}, "structure": {"method": "A learned potential's quench, last relaxed in r²SCAN+rVV10 by our DFT code.", "cubic_cell_side_angstrom": 15.159, "positions_angstrom": {"Ge": [[8.94, 5.12, 12.25], [6.87, 8.69, 6.25], [5.94, 10.59, 9.52], [6.74, 7.93, 11.81], [8.87, 1.37, 12.32], [4.09, 13.21, 7.79], [6.87, 7.13, 14.12], [3.68, 11.38, 14.57]], "Se": [[8.84, 3.22, 10.78], [8.8, 2.07, 14.55], [8.11, 6.64, 5.98], [7.13, 15.16, 11.53], [11.04, 5.39, 13.3], [6.04, 1.2, 4.26], [10.86, 0.07, 12.28], [13.99, 14.46, 1.5], [6.73, 10.31, 11.74], [5.92, 12.94, 9.26], [7.69, 9.52, 8.32], [8.67, 6.95, 10.72], [7.03, 4.82, 13.63], [2.3, 11.77, 8.37]], "Te": [[12.87, 13.25, 14.69], [6.7, 13.83, 14.09], [7.87, 12.6, 5.53], [12.11, 4.65, 6.11], [7.51, 10.07, 4.15], [4.64, 7.56, 0.22], [5.0, 4.14, 1.28], [12.82, 8.95, 14.72], [0.46, 10.68, 0.98], [12.1, 3.77, 11.4], [1.86, 9.79, 13.61], [4.9, 3.94, 6.16], [14.91, 8.77, 9.34], [13.95, 4.47, 0.99], [9.51, 14.31, 9.09], [4.29, 8.17, 6.41], [8.13, 6.77, 2.63], [0.16, 1.96, 6.02], [5.01, 2.41, 9.35], [14.67, 11.07, 3.83], [12.51, 1.58, 9.08], [9.1, 11.94, 14.89], [14.86, 2.94, 8.58], [2.6, 6.35, 11.53], [10.52, 11.69, 12.49], [7.33, 4.12, 2.75], [1.83, 1.91, 2.27], [4.85, 12.79, 5.32], [11.39, 11.17, 1.35], [0.4, 14.3, 6.99], [11.34, 8.59, 7.18], [3.09, 0.54, 8.07], [2.57, 12.5, 1.48], [11.85, 5.93, 2.1], [2.09, 0.43, 10.89], [4.48, 7.15, 3.79], [9.1, 7.7, 0.19], [1.2, 6.48, 6.57], [10.37, 2.95, 7.63], [4.93, 2.12, 12.1], [12.55, 2.36, 4.08], [1.34, 15.13, 13.78], [0.79, 14.04, 4.24], [14.43, 1.82, 14.0], [14.85, 14.39, 10.31], [6.99, 0.53, 2.03], [14.52, 7.27, 13.07], [1.94, 10.16, 4.95], [10.97, 0.39, 14.9], [6.28, 12.96, 1.73], [10.9, 3.25, 2.04], [13.85, 9.85, 7.08], [14.95, 4.88, 4.84], [3.52, 9.61, 9.32], [0.76, 12.09, 11.92], [7.88, 0.19, 7.04], [13.54, 8.36, 3.37], [12.54, 13.82, 3.58], [13.83, 10.49, 11.2], [5.01, 6.73, 10.24], [3.0, 4.07, 13.17], [3.37, 1.44, 0.02], [2.24, 8.52, 2.7], [10.93, 9.21, 3.62], [9.94, 14.77, 2.64], [0.66, 6.29, 0.14], [3.55, 15.14, 4.1], [10.89, 8.93, 12.67], [11.77, 13.71, 7.64], [4.26, 13.23, 12.83], [10.82, 11.87, 5.78], [14.77, 3.8, 12.05], [12.0, 6.33, 8.52], [7.05, 4.95, 7.56], [2.83, 4.67, 7.93], [9.98, 1.24, 5.34], [5.8, 10.08, 0.21], [2.82, 4.56, 3.01]]}}, "density": {"method": "The volume that VASP's r²SCAN+rVV10 gave after the learned potential's quench.", "known_error": "It was about 4% under the measured density in 32 chalcogenide glasses and films.", "g_per_cm3": 5.55}, "thermal_conductivity": {"method": "Calculated by the harmonic theory of Allen and Feldman, in r²SCAN+rVV10 without spin, by our plane-wave PAW DFT code. That relaxed the cell's atoms again at its volume, to 0.003 eV/Å, and found its force constants by perturbation theory, at 300 eV and Γ. They were interpolated to 4×4×4 wavevectors. The long-ranged forces of the Born charges are left out in this cell, where the filled and empty levels at that k-point, which may be a defect's, lie within 0.5 eV, and the levels there are smeared by 0.05 eV. A mode's diffusivity sums its couplings to the others by the heat flux, and we gave that sum's delta function a Gaussian's standard deviation of 0.26 meV, which is four spacings of the lower half of the modes. The modes have Bose–Einstein statistics, and the structure is frozen at every temperature. Anharmonicity, the long free paths of sound waves, any electrons' heat and a film's interfaces are left out.", "known_error": "It usually reads low, and it failed its check on changes. For about 35 chalcogenide glasses and films at room temperature, it gave a median of about 0.75 of the measured value, and 0.6 to 1.15 for eight in ten. Most bulk selenides read about 0.7, as did Ge₂Sb₂Te₅, the best-measured film, while one laboratory's films and two Te-rich glasses mostly read high. It followed the changes among bulk Ge–Ga–Se glasses, but among like tellurides it did worse than assuming none. Other temperatures are unchecked, and many such glasses soften or crystallise below 600 K.", "cautions": ["Some of these results are doubtful; see the notes after them."], "at_300_k_w_per_m_k": 0.142, "along_x_y_and_z_at_300_k_w_per_m_k": [0.136, 0.15, 0.14], "by_temperature_w_per_m_k": {"100 K": 0.135, "150 K": 0.139, "200 K": 0.141, "250 K": 0.142, "300 K": 0.142, "400 K": 0.143, "500 K": 0.143, "600 K": 0.143}, "notes_on_the_results": {"cautions": ["In this cell, some interpolated modes away from Γ are imaginary, and are left out."]}}, "notes_on_the_results": {"remarks": ["1 of the 6 melts showed Bragg peaks at first, and ended amorphous only when cooled again, faster."]}, "run_times": ["r²SCAN+rVV10 relaxation, perturbation theory and Allen–Feldman sums in our DFT code (100 atoms): 3,821 s on 16 vCPUs (AMD EPYC)."]}